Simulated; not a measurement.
{"formula": "Sr3Pt4Al4", "space_group": "I-43m", "property": "orbital make-up of the electronic states", "method": {"name": "r²SCAN, with Löwdin's projections of the states", "program": "our DFT code", "known_error": "In our tests on 61 crystals, our DFT code and VASP agreed within 0.05 eV on a centre and 1 point on a share nine times in ten, but another choice of orbitals often changes a share by 10 to 60% of itself, and typically moves a centre by 0.1 eV, or by 0.3 for an early metal's d and 0.7 for a metal's p."}, "notes": ["Our DFT code projects the states on free atoms' orbitals, made orthogonal by Löwdin's method, and our own script averages over energy, so counts and shares are approximate.", "A shell's centre is the mean energy of the middle 80% of its filled states, over all its element's atoms, and its marks are the means around their 10% and 90% points. Its count includes its share of the bonds, so a formally empty shell has one too.", "Energies are from the Fermi level, and states are counted down to −12 eV, or −17 for Al 3p. A shell may have gaps between its marks, so its centre is a mean and needn't be a level. Weight in a distant band can pull a mark far out, and the centre too.", "Densities of states are of both spins, and are converged to about 5%, except beside narrow peaks and in dips. Those at the Fermi level are averaged over about 0.1 eV, so beside a steep edge they take in its tail.", "The rest of the states lies in shells that aren't named, such as most elements' outer s, or in no orbital, as between the atoms. Most metals' empty p shells aren't projected on, so their neighbours' counts and shares take in part of that weight.", "The empty d shell of Sr is projected on for the shares, and not for the counts.", "The d shell of Sr is wide enough to take in part of the neighbours' states, so its weight at the Fermi level can be too high.", "These states are calculated without spin–orbit coupling, which would split Pt 5d."], "structure": {"cell": {"a": 7.854}, "sites": [["Sr", "6b", 0, 0.5, 0.5], ["Pt", "8c", 0.1884, 0.1884, 0.1884], ["Al", "8c", 0.3724, 0.3724, 0.3724]], "relaxed_in": "r²SCAN", "starting_structure": "a calculated one from the Alexandria database"}, "values": {"filled_shells": {"Pt 5d": {"electrons_per_atom": 9.3, "centre_eV": -3.35, "lower_mark_eV": -4.6, "upper_mark_eV": -2.4}, "Al 3p": {"electrons_per_atom": 2.3, "centre_eV": -3.28, "lower_mark_eV": -6.8, "upper_mark_eV": -0.4}}, "states_at_the_fermi_level_per_eV_per_atom": 0.46, "mean_states_per_eV_per_atom_in_ranges_from_the_fermi_level": {"−1.5 to 0 eV": 0.36, "−0.3 to 0 eV": 0.44, "0 to 0.3 eV": 0.44, "0 to 1.5 eV": 0.4}, "shares_at_the_fermi_level_percent": {"Al 3p": 47, "Pt 5d": 17, "Sr 4d": 16, "the rest": 20}, "states_at_the_fermi_level_per_eV_per_atom_of_its_element": {"Sr 4d": 0.28, "Pt 5d": 0.21, "Al 3p": 0.6}}, "ground_state": {"method": "r²SCAN", "program": "our DFT code", "energy_above_hull_meV_per_atom": 21, "magnetic_order": "none"}, "notes_on_the_results": {"notes": ["Within 1.5 eV of the Fermi level the density of states, per eV and atom and averaged over about 0.1 eV, is highest (0.73) at +0.80 eV. It stays above half of that from +0.58 to +1.03 eV. Within 1.5 eV of the Fermi level it is lowest (0.21) at +1.40 eV."]}, "run_times": {"this_property": ["Our DFT code, r²SCAN single point with density of states, 2 runs (11 atoms, 7×7×7 k-mesh, 12×12×12 k-mesh for the density of states): 17 to 20 s each on 16 vCPUs (AMD EPYC).", "Of these, the runs added for the analysis of the shells (methods run: r²SCAN) used 4.5 vCPU-minutes.", "Of these, the runs added for the analysis of the Fermi level (methods run: r²SCAN) used 5.3 vCPU-minutes.", "A calculation may also rest on runs that weren't added for it."]}}